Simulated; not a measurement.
{"formula": "Ca2Cu4Sn3Ge", "space_group": "P-4m2", "property": "plasma frequency and Fermi velocity", "method": {"name": "r²SCAN", "program": "The DFT code and BoltzTraP2 26.3.1", "known_error": "In our tests on 28 metals, its plasma frequencies missed the measured ones by 13% in the median and were mostly too high, most of all in the magnets Fe and FeSn, at 1.7 and 2.6 times the measured."}, "notes": ["BoltzTraP2 interpolated the bands from 654 irreducible k-points. The sums over the Fermi surface are at 300 K, without spin–orbit coupling. The plasma frequency is Drude's, unscreened. All electrons are taken to have one mean free path λ, which isn't calculated. Correlations that make electrons heavier are left out."], "structure": {"cell": {"a": 4.337, "c": 10.7}, "sites": [["Ca", "2g", 0, 0.5, 0.248], ["Cu", "1a", 0, 0, 0], ["Cu", "1b", 0.5, 0.5, 0], ["Cu", "2g", 0, 0.5, 0.63], ["Sn", "1c", 0.5, 0.5, 0.5], ["Sn", "2g", 0, 0.5, 0.8676], ["Ge", "1d", 0, 0, 0.5]], "relaxed_in": "r²SCAN", "starting_structure": "a calculated one from the Alexandria database"}, "values": {"plasma_frequency_eV": 5.71, "rms_fermi_velocity_1e5_m_per_s": 8.35, "resistivity_times_mean_free_path_1e-16_ohm_m2": 13.0, "lowest_plasma_frequency_eV": 5.01, "highest_plasma_frequency_eV": 6.03, "resistivity_times_mean_free_path_along_best_axis_1e-16_ohm_m2": 11.5, "resistivity_times_mean_free_path_along_worst_axis_1e-16_ohm_m2": 17.3}, "ground_state": {"method": "r²SCAN", "program": "dft", "energy_above_hull_meV_per_atom": 58, "magnetic_order": "none"}, "notes_on_the_results": {"notes": ["The plasma frequency is 6.03 eV in the ab plane and 5.01 along c, with a root mean square of 5.71. On their own k-mesh, these sums have 0.36 states per eV and atom at the Fermi level.", "The resistivity times λ is 11.5 × 10⁻¹⁶ Ω m² in the ab plane and 17.3 along c, with a harmonic mean of 13.0."]}, "run_times": {"this_property": ["r²SCAN single point with band energies (10 atoms, 256 k-points, bands at 50 k-points): 36 s on 4 vCPUs (AMD EPYC).", "r²SCAN single point with band energies, 6 runs (10 atoms, 256 k-points): from 14 s (bands at 105 k-points) to 47 s (bands at 654 k-points) on 16 vCPUs (AMD EPYC), summing to 3.2 min.", "BoltzTraP2, band interpolation and Boltzmann transport, 4 runs (10 atoms): from 6 s (5 bands, 105 irreducible k-points) to 11 s (6 bands, 654 irreducible k-points) on 4 vCPUs (AMD EPYC), summing to 34 s.", "Together these used 56 vCPU-minutes."]}}